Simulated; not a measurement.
{"formula": "SnBrCl", "space_group": "Pnma", "property": "shifts of the vibrations at Γ with pressure", "method": {"name": "harmonic modes at Γ, from force constants by displacements in r²SCAN+rVV10, in cells with 2% less and more volume, with the shape and atoms relaxed", "program": "The DFT code, with our own scripts for the modes and their slopes", "known_error": "In our tests on 14 insulators without moments, half of 62 measured slopes, all under 10 cm⁻¹ per GPa, were met within 0.4, and nine in ten within 1.1."}, "notes": ["A Grüneisen parameter is −d ln ν/d ln V, and a slope is that times the frequency over the bulk modulus, both at zero pressure and 0 K.", "Under 50 cm⁻¹ neither a Grüneisen parameter nor a slope counts as a value, since a small error in the forces can change them much.", "In our tests, two codes' Grüneisen parameters differed by up to 0.15 for lines above 170 cm⁻¹, and mostly by up to 0.4 for those from 90 to 150, and none under 90 was compared. For a line near 90 cm⁻¹ that pressure softens fast, they were −5.9 and −4.4.", "Polar modes are taken at their transverse frequencies.", "The values leave out spin–orbit coupling.", "The remaining notes are on the crystal's structure and ground state.", "The gap of a halide in r²SCAN+rVV10 is typically 25 to 35% too narrow, by our tests."], "structure": {"cell": {"a": 8.3, "b": 4.18, "c": 9.817}, "sites": [["Sn", "4c", 0.1406, 0.25, 0.162], ["Br", "4c", -0.0038, 0.25, 0.6736], ["Cl", "4c", 0.3489, 0.25, 0.445]], "relaxed_in": "r²SCAN+rVV10", "starting_structure": "a calculated one from the Materials Cloud three-dimensional crystals database, as copied in the data set Massive Atomic Diversity"}, "values": {"highest_mode_slope_cm-1_per_GPa": -2.9, "highest_mode_gruneisen_parameter": -0.22, "least_gruneisen_parameter_of_modes_from_50_cm-1": -0.63, "modes": [{"frequency_cm-1": 24, "symmetry": "B1g", "allowed_in": "Raman", "gruneisen_parameter": null, "slope_cm-1_per_GPa": null, "kinetic_energy_and_motion": "Sn 96%"}, {"frequency_cm-1": 29, "symmetry": "Au", "allowed_in": "neither Raman nor infrared", "gruneisen_parameter": null, "slope_cm-1_per_GPa": null, "kinetic_energy_and_motion": "Sn 90%"}, {"frequency_cm-1": 32, "symmetry": "B3g", "allowed_in": "Raman", "gruneisen_parameter": null, "slope_cm-1_per_GPa": null, "kinetic_energy_and_motion": "Sn 95%"}, {"frequency_cm-1": 36, "symmetry": "Ag", "allowed_in": "Raman", "gruneisen_parameter": null, "slope_cm-1_per_GPa": null, "kinetic_energy_and_motion": "Sn 55%, Br 42%"}, {"frequency_cm-1": 45, "symmetry": "B3u", "allowed_in": "infrared", "gruneisen_parameter": null, "slope_cm-1_per_GPa": null, "kinetic_energy_and_motion": "Sn 54%, Br 36%"}, {"frequency_cm-1": 48, "symmetry": "B2u", "allowed_in": "infrared", "gruneisen_parameter": null, "slope_cm-1_per_GPa": null, "kinetic_energy_and_motion": "Sn 49%, Br 35%, Cl 16%"}, {"frequency_cm-1": 52, "symmetry": "B1u", "allowed_in": "infrared", "gruneisen_parameter": 1.4, "slope_cm-1_per_GPa": 4.3, "kinetic_energy_and_motion": "Sn 71%, Cl 16%"}, {"frequency_cm-1": 59, "symmetry": "B2g", "allowed_in": "Raman", "gruneisen_parameter": 3.2, "slope_cm-1_per_GPa": 11.2, "kinetic_energy_and_motion": "Br 58%, Sn 36%"}, {"frequency_cm-1": 64, "symmetry": "Ag", "allowed_in": "Raman", "gruneisen_parameter": 1.4, "slope_cm-1_per_GPa": 5.5, "kinetic_energy_and_motion": "Br 68%, Sn 29%"}, {"frequency_cm-1": 65, "symmetry": "B2g", "allowed_in": "Raman", "gruneisen_parameter": 1.7, "slope_cm-1_per_GPa": 6.5, "kinetic_energy_and_motion": "Br 74%, Sn 24%"}, {"frequency_cm-1": 71, "symmetry": "B1u", "allowed_in": "infrared", "gruneisen_parameter": 2.0, "slope_cm-1_per_GPa": 8.2, "kinetic_energy_and_motion": "Br 88%"}, {"frequency_cm-1": 76, "symmetry": "Au", "allowed_in": "neither Raman nor infrared", "gruneisen_parameter": 2.2, "slope_cm-1_per_GPa": 10.1, "kinetic_energy_and_motion": "Br 63%, Cl 27%"}, {"frequency_cm-1": 81, "symmetry": "B3u", "allowed_in": "infrared", "gruneisen_parameter": 0.9, "slope_cm-1_per_GPa": 4.4, "kinetic_energy_and_motion": "Br 67%, Sn 31%"}, {"frequency_cm-1": 88, "symmetry": "B1g", "allowed_in": "Raman", "gruneisen_parameter": 0.8, "slope_cm-1_per_GPa": 4.0, "kinetic_energy_and_motion": "Br 96%"}, {"frequency_cm-1": 90, "symmetry": "Ag", "allowed_in": "Raman", "gruneisen_parameter": -0.2, "slope_cm-1_per_GPa": -0.9, "kinetic_energy_and_motion": "Sn 78%, Br 16%"}, {"frequency_cm-1": 98, "symmetry": "B3g", "allowed_in": "Raman", "gruneisen_parameter": 1.1, "slope_cm-1_per_GPa": 6.6, "kinetic_energy_and_motion": "Br 94%"}, {"frequency_cm-1": 118, "symmetry": "B2g", "allowed_in": "Raman", "gruneisen_parameter": 1.2, "slope_cm-1_per_GPa": 8.7, "kinetic_energy_and_motion": "Sn 82%"}, {"frequency_cm-1": 123, "symmetry": "Au", "allowed_in": "neither Raman nor infrared", "gruneisen_parameter": 0.8, "slope_cm-1_per_GPa": 6.1, "kinetic_energy_and_motion": "Cl 70%, Br 30%; stretches Sn–Cl"}, {"frequency_cm-1": 129, "symmetry": "B2u", "allowed_in": "infrared", "gruneisen_parameter": 1.2, "slope_cm-1_per_GPa": 9.1, "kinetic_energy_and_motion": "Cl 69%, Br 31%; stretches Sn–Cl"}, {"frequency_cm-1": 131, "symmetry": "B1u", "allowed_in": "infrared", "gruneisen_parameter": -0.6, "slope_cm-1_per_GPa": -4.7, "kinetic_energy_and_motion": "Sn 45%, Br 30%, Cl 25%"}, {"frequency_cm-1": 132, "symmetry": "B3u", "allowed_in": "infrared", "gruneisen_parameter": 0.2, "slope_cm-1_per_GPa": 1.2, "kinetic_energy_and_motion": "Br 57%, Cl 25%, Sn 19%"}, {"frequency_cm-1": 133, "symmetry": "Ag", "allowed_in": "Raman", "gruneisen_parameter": -0.1, "slope_cm-1_per_GPa": -0.8, "kinetic_energy_and_motion": "Br 60%, Sn 29%"}, {"frequency_cm-1": 142, "symmetry": "B1u", "allowed_in": "infrared", "gruneisen_parameter": 0.9, "slope_cm-1_per_GPa": 7.5, "kinetic_energy_and_motion": "Cl 74%, Br 25%; stretches Sn–Cl"}, {"frequency_cm-1": 147, "symmetry": "B1g", "allowed_in": "Raman", "gruneisen_parameter": 1.1, "slope_cm-1_per_GPa": 9.5, "kinetic_energy_and_motion": "Cl 99%; stretches Sn–Cl"}, {"frequency_cm-1": 149, "symmetry": "B3g", "allowed_in": "Raman", "gruneisen_parameter": 1.2, "slope_cm-1_per_GPa": 10.2, "kinetic_energy_and_motion": "Cl 98%; stretches Sn–Cl"}, {"frequency_cm-1": 150, "symmetry": "Ag", "allowed_in": "Raman", "gruneisen_parameter": 0.7, "slope_cm-1_per_GPa": 6.3, "kinetic_energy_and_motion": "Cl 85%; stretches Sn–Cl"}, {"frequency_cm-1": 152, "symmetry": "B2g", "allowed_in": "Raman", "gruneisen_parameter": 0.8, "slope_cm-1_per_GPa": 7.5, "kinetic_energy_and_motion": "Cl 53%, Br 24%, Sn 23%; stretches Sn–Cl"}, {"frequency_cm-1": 160, "symmetry": "B3u", "allowed_in": "infrared", "gruneisen_parameter": 0.0, "slope_cm-1_per_GPa": 0.2, "kinetic_energy_and_motion": "Cl 61%, Sn 35%; stretches Sn–Cl"}, {"frequency_cm-1": 173, "symmetry": "B2g", "allowed_in": "Raman", "gruneisen_parameter": 0.61, "slope_cm-1_per_GPa": 6.2, "kinetic_energy_and_motion": "Cl 39%, Br 36%, Sn 24%"}, {"frequency_cm-1": 204, "symmetry": "Ag", "allowed_in": "Raman", "gruneisen_parameter": -0.18, "slope_cm-1_per_GPa": -2.2, "kinetic_energy_and_motion": "Cl 93%; stretches Sn–Cl"}, {"frequency_cm-1": 216, "symmetry": "B2g", "allowed_in": "Raman", "gruneisen_parameter": -0.12, "slope_cm-1_per_GPa": -1.6, "kinetic_energy_and_motion": "Cl 89%; stretches Sn–Cl"}, {"frequency_cm-1": 221, "symmetry": "B1u", "allowed_in": "infrared", "gruneisen_parameter": -0.63, "slope_cm-1_per_GPa": -8.2, "kinetic_energy_and_motion": "Cl 69%, Sn 21%; stretches Sn–Cl"}, {"frequency_cm-1": 222, "symmetry": "B3u", "allowed_in": "infrared", "gruneisen_parameter": -0.22, "slope_cm-1_per_GPa": -2.9, "kinetic_energy_and_motion": "Cl 87%; stretches Sn–Cl"}], "bulk_modulus_GPa": 17, "percent_change_of_axes_for_1_percent_of_volume": {"a": 0.48, "b": 0.13, "c": 0.4}}, "ground_state": {"method": "r²SCAN+rVV10", "program": "dft", "energy_above_hull_meV_per_atom": 0, "magnetic_order": "none"}, "notes_on_the_results": {"notes": ["A separate calculation of its harmonic spectrum, by frozen waves, found no imaginary mode at its own wavevectors."]}, "run_times": {"this_property": ["r²SCAN+rVV10 relaxation in a fixed cell, 8 runs (12 atoms, 120 k-points): from 8 s (1 step) to 18 s (5 steps) on 16 vCPUs (AMD EPYC), summing to 99 s.", "r²SCAN+rVV10 finite-difference Γ-point phonons with their ground state, 3 runs (12 atoms, 60 k-points): 54 to 58 s each on 16 vCPUs, summing to 2.8 min.", "Together these used 72 vCPU-minutes."]}}